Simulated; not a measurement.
{"material": "amorphous Al₆₉Zn₁₈Si₁₃ oxide", "family": "silicate glasses and oxynitrides", "design": {"base": "Al", "second": "Si", "second_percent": 13, "third": "Zn", "third_percent": 18, "fourth": null, "fourth_percent": 0, "nitrogen": 0}, "nominal_atomic_percent": {"Al": 27.88, "O": 59.6, "Si": 5.25, "Zn": 7.27}, "method": "The learned potential PET-MAD-S 1.6 cooled 6 melts of about 101 atoms (starting temperature 2900 to 3400 K) at 64 to 75 K/ps, with its pressure corrected to DFT's, to 45% of their starting temperature, and then to 300 K in a few ps. r²SCAN+rVV10 then relaxed each glass's atoms and volume at 0 K. Springs kept the hot anions from pairing. So fast a quench leaves more disorder than a real glass has, and the composition may really crystallise or unmix. VASP then calculated the cells in r²SCAN+rVV10 at one k-point, without spin. A cell counts as relaxed if no force is over 0.15 eV/Å. A learned potential proposes how the ions follow a strain or a field, and directions in which it slides are pinned. That can leave one cell's modulus a fifth too high. The moduli are Voigt's averages, an upper bound. Neighbours are counted within 1.32 times the cation's usual distance to its three nearest anions, and their means are over the cations. The mean bond length averages each kind of bond's median. The formation energy is from the elements' crystals and molecules, whose runs had their own cutoff and k-meshes, with no correction. The electrons' responses are plain r²SCAN's. The spectrum is of independent electrons on a finer mesh, with the empty bands raised by HSE06's shift. Tauc's line is fitted where α is 30,000 to 200,000 per cm, and no gap is given where it ends well below the cells' lowest transitions. The index is at 633 nm, from ε∞ in a finite field, with that spectrum's dispersion.", "check_against_measurements": {"summary": "Against measurements on dense films and bulk glasses of oxides and oxynitrides, this method's mean error, and its root-mean-square error in a change, were: density 1% low and 5% (45 cases); Young's modulus 18% low and 21% (29 cases); index 1% high and 3% (34 cases); dielectric constant κ 3% low and 37% (76 cases); Tauc gap 13% low and 23% (31 cases, and 1 with no value). Over amorphous materials of all sorts, they were 1% high and 2% for 50 bond lengths, and 1% high and 13% for 53 coordination numbers. No formation energy or thermal conductivity was compared.", "properties": {"density": {"bar": "met", "least_change_taken_as_resolved": "12%"}, "Young's modulus": {"bar": "missed, with an error in a change of 21% (23% among films), against a bar of 11% and 64% for predicting no change", "least_change_taken_as_resolved": "26%"}, "refractive index": {"bar": "missed, with an error in a change of 4.1% among films, against a bar of 3.5% and 19% for predicting no change", "least_change_taken_as_resolved": "7%"}, "dielectric constant κ": {"bar": "missed, with an error in a change of 37% (45% among films), against a bar of 15% and 90% for predicting no change", "least_change_taken_as_resolved": "57%"}, "Tauc gap": {"bar": "missed, with an error in a change of 23%, against a bar of 9% and 39% for predicting no change", "least_change_taken_as_resolved": "26%"}, "mean bond length": {"bar": "missed, with an error in a change of 2.7% among films, against a bar of 2% and 22% for predicting no change", "least_change_taken_as_resolved": "4%"}, "mean coordination number": {"bar": "missed, with an error in a change of 13% (15% among films), against a bar of 10% and 69% for predicting no change", "least_change_taken_as_resolved": "17%"}}}, "density_g_per_cm3": {"mean": 3.369, "standard_error": 0.028, "cells": 6}, "youngs_modulus_gpa": {"mean": 130.172, "standard_error": 4.572, "cells": 5}, "refractive_index": {"mean": 1.674, "standard_error": 0.006, "cells": 4}, "static_dielectric_constant": {"mean": 8.085, "standard_error": 0.138, "cells": 4}, "tauc_gap_ev": {"mean": 4.687, "standard_error": 0.091, "cells": 4}, "mean_coordination": {"mean": 4.393, "standard_error": 0.034, "cells": 6}, "mean_bond_length_angstrom": {"mean": 1.814, "standard_error": 0.003, "cells": 6}, "formation_energy_ev_per_atom": {"mean": -2.928, "standard_error": 0.008, "cells": 6}, "reuss_lower_bound_on_youngs_modulus_gpa": 119.718, "neighbours": {"Al": {"O": {"number": 4.476, "median_distance_angstrom": 1.801}}, "O": {"Al": {"number": 2.089, "median_distance_angstrom": 1.801}, "Si": {"number": 0.361, "median_distance_angstrom": 1.634}, "Zn": {"number": 0.528, "median_distance_angstrom": 1.993}}, "Si": {"O": {"number": 4.062, "median_distance_angstrom": 1.634}}, "Zn": {"O": {"number": 4.318, "median_distance_angstrom": 1.993}}}, "spectrum": {"note": "Near and below the gap it includes the defect states that so fast a quench leaves.", "photon_energy_ev": [3.7, 4.2, 4.7, 5.2, 5.7, 6.2, 6.7, 7.2, 7.7], "epsilon_2": [0.0, 0.0, 0.004, 0.044, 0.163, 0.287, 0.453, 0.617, 0.813]}, "notes_on_the_results": {"remarks": ["Cell 5 gave no elastic constants. They came out unstable, which this method's noise can cause.", "HSE06's highest filled and lowest empty levels at Γ, which may be a defect's, lie 4.70, 4.75, 5.01, 4.77 eV apart in the cells. It puts the six levels on each side of the gap 1.26 eV further apart, on average, than r²SCAN does.", "Tauc's line is fitted to the cells' mean r²SCAN spectrum of independent electrons, raised by that much, where α is 30,000 to 200,000 cm⁻¹. α first reaches 10,000 cm⁻¹ at 5.40 eV and 100,000 cm⁻¹ at 7.00 eV.", "The cells' own indices are 1.674, 1.687, 1.659, 1.674, and those cells' mean density is 3.334 g/cm³."]}, "run_times": ["melt and quench on the learned potential PET-MAD-S 1.6 (with VASP's single points, to correct its pressure), 6 runs (99 to 102 atoms): 4,097 to 4,565 s each on 4 vCPUs (AMD EPYC).", "r²SCAN+rVV10 relaxation in VASP, 6 runs (99 to 102 atoms): 334 to 810 s each on 16 vCPUs (AMD EPYC, Intel Xeon).", "r²SCAN response to a field in VASP, 4 runs (99 to 102 atoms): 506 to 1,031 s each on 16 vCPUs (Intel Xeon).", "r²SCAN+rVV10 force constants in VASP, 4 runs (99 to 102 atoms): 761 to 1,131 s each on 16 vCPUs (AMD EPYC).", "r²SCAN+rVV10 elastic constants in VASP, 5 runs (99 to 102 atoms): 1,005 to 1,939 s each on 16 vCPUs (AMD EPYC, Intel Xeon).", "HSE06 levels in VASP, 4 runs (99 to 102 atoms): 124 to 178 s each on 16 vCPUs (AMD EPYC).", "r²SCAN optical spectrum in VASP, 4 runs (99 to 102 atoms): 425 to 583 s each on 16 vCPUs (AMD EPYC, Intel Xeon).", "r²SCAN+rVV10 elastic constants in VASP, with no result: 1,765 s on 16 vCPUs (AMD EPYC)."]}